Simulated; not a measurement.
{"material": "amorphous Si₆₉Al₃₁ oxynitride with 37% N", "family": "silicate glasses and oxynitrides", "design": {"base": "Si", "second": "Al", "second_percent": 31, "third": null, "third_percent": 0, "fourth": null, "fourth_percent": 0, "nitrogen": 37}, "nominal_atomic_percent": {"Al": 12.12, "N": 22.53, "O": 38.36, "Si": 26.99}, "method": "One cell of this glass, which learned potentials quenched from the melt and DFT then relaxed. One cell's values scatter about the glass's. Springs kept the hot anions from pairing. So fast a quench leaves more disorder than a real glass has, and the composition may really crystallise or unmix. VASP then calculated the cells in r²SCAN+rVV10 at one k-point, without spin. A cell counts as relaxed if no force is over 0.15 eV/Å. A learned potential proposes how the ions follow a strain or a field, and directions in which it slides are pinned. That can leave one cell's modulus a fifth too high. The moduli are Voigt's averages, an upper bound. Neighbours are counted within 1.32 times the cation's usual distance to its three nearest anions, and their means are over the cations. The mean bond length averages each kind of bond's median. The formation energy is from the elements' crystals and molecules, whose runs had their own cutoff and k-meshes, with no correction. The electrons' responses are plain r²SCAN's. The spectrum is of independent electrons on a finer mesh, with the empty bands raised by HSE06's shift. Tauc's line is fitted where α is 30,000 to 200,000 per cm, and no gap is given where it ends well below the cells' lowest transitions. The index is at 633 nm, from ε∞ in a finite field, with that spectrum's dispersion.", "check_against_measurements": {"summary": "Against measurements on dense films and bulk glasses of oxides and oxynitrides, this method's mean error, and its root-mean-square error in a change, were: density 1% low and 5% (45 cases); Young's modulus 18% low and 21% (29 cases); index 1% high and 3% (34 cases); dielectric constant κ 3% low and 37% (76 cases); Tauc gap 13% low and 23% (31 cases, and 1 with no value). Over amorphous materials of all sorts, they were 1% high and 2% for 50 bond lengths, and 1% high and 13% for 53 coordination numbers. No formation energy or thermal conductivity was compared.", "properties": {"density": {"bar": "met", "least_change_taken_as_resolved": "12%"}, "Young's modulus": {"bar": "missed, with an error in a change of 21% (23% among films), against a bar of 11% and 64% for predicting no change", "least_change_taken_as_resolved": "26%"}, "refractive index": {"bar": "missed, with an error in a change of 4.1% among films, against a bar of 3.5% and 19% for predicting no change", "least_change_taken_as_resolved": "7%"}, "dielectric constant κ": {"bar": "missed, with an error in a change of 37% (45% among films), against a bar of 15% and 90% for predicting no change", "least_change_taken_as_resolved": "45%"}, "Tauc gap": {"bar": "missed, with an error in a change of 23%, against a bar of 9% and 39% for predicting no change", "least_change_taken_as_resolved": "26%"}, "mean bond length": {"bar": "missed, with an error in a change of 2.7% among films, against a bar of 2% and 22% for predicting no change", "least_change_taken_as_resolved": "4%"}, "mean coordination number": {"bar": "missed, with an error in a change of 13% (15% among films), against a bar of 10% and 69% for predicting no change", "least_change_taken_as_resolved": "17%"}}}, "atoms_in_the_cell": {"Al": 12, "N": 22, "O": 37, "Si": 26}, "density_g_per_cm3": 2.865, "youngs_modulus_gpa": 154.094, "mean_coordination": 4.132, "mean_bond_length_angstrom": 1.741, "formation_energy_ev_per_atom": -2.243, "static_dielectric_constant": 6.653, "refractive_index": 1.742, "tauc_gap_ev": 5.823, "bulk_modulus_gpa": 103.786, "shear_modulus_gpa": 61.512, "electronic_dielectric_constant": 2.98, "hse06_gap_between_levels_at_gamma_ev": 4.627, "failures": [], "structure_from_the_learned_potential": {"cubic_cell_side_angstrom": 10.433, "positions_angstrom": {"Al": [[8.25, 1.597, 0.536], [3.991, 6.029, 4.477], [4.814, 10.273, 4.566], [0.628, 7.401, 0.145], [5.97, 9.499, 9.779], [9.466, 4.592, 6.588], [7.953, 7.397, 9.023], [1.13, 4.674, 4.506], [10.013, 2.165, 8.358], [2.43, 9.465, 9.126], [1.45, 9.789, 1.51], [1.031, 10.173, 6.85]], "N": [[5.833, 6.044, 4.086], [0.625, 6.416, 4.592], [7.137, 7.523, 7.296], [4.715, 4.107, 10.066], [4.902, 1.085, 5.961], [7.557, 1.986, 5.398], [7.328, 3.008, 10.174], [0.644, 6.668, 1.826], [9.579, 6.411, 6.816], [4.377, 6.666, 0.796], [5.646, 2.615, 1.844], [5.514, 3.507, 4.604], [1.023, 4.019, 2.793], [9.858, 1.174, 10.085], [0.296, 3.602, 5.746], [2.183, 7.801, 9.768], [3.711, 4.324, 2.265], [6.038, 3.314, 7.503], [9.096, 3.828, 8.276], [7.959, 1.419, 2.345], [5.63, 9.81, 7.934], [9.992, 1.12, 6.774]], "O": [[0.841, 8.603, 6.191], [5.834, 8.777, 5.092], [2.844, 8.803, 1.73], [2.867, 10.237, 7.553], [6.633, 7.831, 10.291], [0.96, 8.882, 3.412], [8.49, 9.19, 9.221], [2.827, 4.703, 5.146], [4.158, 6.433, 6.219], [3.329, 2.239, 3.423], [1.987, 2.546, 0.902], [2.087, 5.068, 0.355], [6.538, 5.284, 1.271], [1.273, 2.354, 8.768], [0.002, 9.1, 0.591], [9.969, 4.474, 0.43], [7.655, 5.624, 9.327], [1.51, 0.664, 2.656], [2.945, 6.948, 3.48], [2.005, 0.254, 10.411], [4.25, 9.237, 10.081], [9.792, 1.784, 4.056], [0.605, 9.727, 8.546], [6.457, 7.862, 2.379], [3.232, 9.69, 4.466], [1.392, 0.759, 5.26], [1.671, 6.14, 7.119], [7.953, 3.911, 3.575], [7.904, 1.545, 8.062], [7.836, 9.881, 6.308], [7.72, 5.082, 5.81], [6.649, 0.35, 0.469], [9.753, 6.696, 9.579], [5.533, 0.207, 3.055], [7.995, 7.466, 4.667], [3.425, 4.225, 7.721], [4.224, 1.764, 8.573]], "Si": [[9.158, 5.114, 9.586], [4.666, 3.178, 3.118], [6.532, 8.984, 6.749], [0.207, 1.977, 5.407], [8.289, 0.945, 6.56], [1.354, 7.241, 3.303], [0.775, 5.034, 1.431], [3.42, 8.026, 0.455], [8.28, 2.288, 3.768], [0.615, 7.011, 6.175], [6.105, 3.785, 0.628], [6.52, 7.576, 3.986], [4.556, 3.388, 8.504], [3.683, 5.075, 0.705], [1.266, 1.686, 10.213], [1.833, 10.2, 3.956], [6.041, 6.852, 1.101], [4.405, 0.524, 7.499], [6.779, 4.692, 4.446], [7.444, 3.109, 8.486], [8.096, 6.753, 6.152], [3.035, 5.397, 6.684], [5.923, 2.452, 5.905], [6.336, 1.043, 1.986], [2.377, 3.111, 2.372], [9.862, 9.878, 9.679]]}}, "structure_relaxed_by_dft": {"cubic_cell_side_angstrom": 10.424, "positions_angstrom": {"Al": [[8.247, 1.589, 0.54], [3.994, 6.035, 4.486], [4.801, 10.268, 4.563], [0.624, 7.392, 0.14], [5.962, 9.493, 9.768], [9.462, 4.595, 6.577], [7.934, 7.391, 9.011], [1.139, 4.675, 4.501], [9.998, 2.159, 8.346], [2.443, 9.452, 9.114], [1.449, 9.776, 1.515], [1.044, 10.165, 6.845]], "N": [[5.828, 6.043, 4.096], [0.612, 6.413, 4.587], [7.115, 7.512, 7.292], [4.719, 4.104, 10.06], [4.887, 1.092, 5.954], [7.555, 1.989, 5.398], [7.332, 3.003, 10.169], [0.63, 6.658, 1.825], [9.57, 6.414, 6.817], [4.376, 6.655, 0.793], [5.646, 2.613, 1.846], [5.509, 3.505, 4.6], [1.021, 4.003, 2.793], [9.859, 1.172, 10.081], [0.308, 3.607, 5.748], [2.174, 7.79, 9.751], [3.703, 4.31, 2.257], [6.032, 3.306, 7.503], [9.094, 3.827, 8.264], [7.955, 1.404, 2.346], [5.627, 9.814, 7.928], [9.99, 1.114, 6.764]], "O": [[0.846, 8.602, 6.174], [5.827, 8.774, 5.084], [2.843, 8.785, 1.721], [2.862, 10.238, 7.547], [6.627, 7.827, 10.281], [0.956, 8.883, 3.389], [8.479, 9.181, 9.21], [2.834, 4.711, 5.145], [4.154, 6.447, 6.23], [3.326, 2.232, 3.432], [1.988, 2.543, 0.89], [2.082, 5.062, 0.358], [6.536, 5.28, 1.279], [1.271, 2.346, 8.748], [0.008, 9.094, 0.591], [9.96, 4.469, 0.423], [7.641, 5.614, 9.311], [1.505, 0.676, 2.651], [2.936, 6.939, 3.486], [2.007, 0.248, 10.4], [4.24, 9.225, 10.057], [9.789, 1.78, 4.058], [0.605, 9.724, 8.535], [6.452, 7.859, 2.377], [3.224, 9.671, 4.463], [1.4, 0.765, 5.259], [1.663, 6.134, 7.114], [7.946, 3.903, 3.564], [7.922, 1.55, 8.06], [7.831, 9.869, 6.303], [7.723, 5.075, 5.804], [6.644, 0.348, 0.464], [9.732, 6.697, 9.576], [5.522, 0.211, 3.056], [7.991, 7.462, 4.666], [3.418, 4.218, 7.717], [4.211, 1.766, 8.571]], "Si": [[9.151, 5.108, 9.568], [4.662, 3.175, 3.116], [6.522, 8.976, 6.747], [0.212, 1.985, 5.406], [8.286, 0.943, 6.551], [1.344, 7.235, 3.297], [0.77, 5.022, 1.436], [3.415, 8.007, 0.44], [8.272, 2.28, 3.765], [0.608, 7.011, 6.171], [6.11, 3.78, 0.633], [6.516, 7.576, 3.985], [4.556, 3.388, 8.503], [3.683, 5.065, 0.703], [1.268, 1.679, 10.198], [1.828, 10.198, 3.955], [6.037, 6.847, 1.1], [4.403, 0.53, 7.493], [6.775, 4.688, 4.439], [7.437, 3.113, 8.483], [8.083, 6.75, 6.154], [3.035, 5.4, 6.691], [5.915, 2.453, 5.903], [6.329, 1.04, 1.984], [2.372, 3.093, 2.369], [9.852, 9.867, 9.667]]}}, "run_times": ["melt and quench on the learned potential PET-MAD-S 1.6 (with VASP's single points, to correct its pressure), 6 runs (97 to 102 atoms): 4,908 to 5,677 s each on 4 vCPUs (AMD EPYC).", "r²SCAN+rVV10 relaxation in VASP, 6 runs (97 to 102 atoms): 203 to 278 s each on 16 vCPUs (AMD EPYC, Intel Xeon).", "r²SCAN response to a field in VASP, 4 runs (97 to 100 atoms): 440 to 627 s each on 16 vCPUs (AMD EPYC, Intel Xeon).", "r²SCAN+rVV10 force constants in VASP, 4 runs (97 to 100 atoms): 380 to 555 s each on 16 vCPUs (AMD EPYC, Intel Xeon).", "r²SCAN+rVV10 elastic constants in VASP, 6 runs (97 to 102 atoms): 629 to 1,012 s each on 16 vCPUs (AMD EPYC, Intel Xeon).", "HSE06 levels in VASP, 4 runs (97 to 100 atoms): 100 to 115 s each on 16 vCPUs (AMD EPYC).", "r²SCAN optical spectrum in VASP, 4 runs (97 to 100 atoms): 322 to 651 s each on 16 vCPUs (AMD EPYC, Intel Xeon)."]}